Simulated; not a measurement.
{"formula": "CdCr2Se4", "space_group": "Fd-3m", "property": "the elastic constants, and the bulk, shear and Young's moduli, in HSE06", "method": {"name": "small strains in HSE06, starting from the crystal as relaxed in HSE06", "program": "dft", "run_in": "HSE06", "as_run": ["The DFT code strained the relaxed crystal in HSE06. Its stresses aren't corrected for its coarse k-mesh, since r²SCAN may not hold this insulator's state."], "in_general": "The crystal is relaxed in HSE06, with D3 dispersion if its ground state is in HSE06+D3 or has layers, chains or molecules, and strained slightly along each independent direction, in its magnetic order. Each cell's atoms are relaxed on a coarse k-mesh, and r²SCAN's change of stress on a fine one corrects for that, except in magnetic, correlated or nearly gapless insulators. The moduli are Hill's means at 0 K. The DFT code relaxes the crystal and each strained cell's atoms, and gives the stresses. Our own scripts combine them and fit the constants."}, "notes": ["The DFT code strained the relaxed crystal in HSE06. Its stresses aren't corrected for its coarse k-mesh, since r²SCAN may not hold this insulator's state."], "structure": {"origin_choice": 2, "cell": {"a": 10.81}, "sites": [["Cd", "8a", 0.125, 0.125, 0.125], ["Cr", "16d", 0.5, 0.5, 0.5], ["Se", "32e", 0.2649, 0.2649, 0.2649]], "relaxed_in": "HSE06", "starting_structure": "a measured one from the Crystallography Open Database"}, "values": {"bulk_modulus_in_HSE06_in_GPa": 73, "shear_modulus_in_HSE06_in_GPa": 29, "Young's_modulus_in_HSE06_in_GPa": 78}, "notes_on_the_results": {"notes": ["Elastic constants in GPa (atoms relaxed under strains of about 1%): C₁₁ = 98.8, C₁₂ = 59.5, C₄₄ = 38.7.", "A polycrystal, by Hill's mean: bulk modulus 72.6 GPa, shear modulus 29.5 GPa, Young's modulus 77.9 GPa, Poisson's ratio 0.32."]}, "run_times": {"this_calculation": ["HSE06 relaxation in a fixed cell for the elastic constants, 3 runs (14 atoms, 3×3×3 k-mesh, spin-polarised): from 51 s (1 step) to 14 min (5 steps) on 16 vCPUs (AMD EPYC), summing to 26 min."]}}